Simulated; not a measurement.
{"formula": "SnO2", "space_group": "P4_2/mnm", "property": "the optical frequencies, with the atoms that move in each", "method": {"name": "lattice dynamics at Γ, starting from the crystal as relaxed in optB88-vdW", "program": "VASP 6.6.1", "run_in": "optB88-vdW", "as_run": ["VASP calculated the vibrations at Γ from displacements in optB88-vdW, for the relaxed crystal."], "in_general": "The harmonic frequencies at the zone centre of the primitive cell are calculated in the ground state's own method and magnetic order, for a metal or an insulator. They leave out the longitudinal shift, anharmonicity and the rest of the zone, so they can't show that a crystal is stable. Against 15 or more crystals' measurements, r²SCAN's and HSE06's highest frequency was typically 2 or 3% off, more if soft. Our DFT code gives the force constants, or VASP the forces on displaced atoms, from which our own scripts take them. The scripts impose the crystal's symmetry and the acoustic sum rule, and find the modes."}, "notes": ["VASP calculated the vibrations at Γ from displacements in optB88-vdW, for the relaxed crystal."], "values": {"lowest_optical_vibration_at_Γ_in_cm⁻¹": 99, "highest_vibration_at_Γ_without_the_longitudinal_shift_in_cm⁻¹": 721}, "structure": {"cell": {"a": 4.801, "c": 3.239}, "sites": [["Sn", "2a", 0, 0, 0], ["O", "4f", 0.3062, 0.3062, 0]], "relaxed_in": "optB88-vdW", "starting_structure": "a measured one from the Crystallography Open Database"}, "notes_on_the_results": {"notes": ["Optical vibrations at Γ in cm⁻¹, each with the element that has the largest share of its kinetic energy: 99 (100% O), 142 (92% Sn), 218 (×2, 79% O), 268 (×2, 93% Sn), 343 (100% O), 436 (79% O), 446 (×2, 100% O), 535 (92% O), 565 (×2, 92% O), 599 (100% O), 721 (100% O). In a polar crystal these are the transverse frequencies.", "Each element's frequency in cm⁻¹, if one of its atoms moved in every primitive cell, all in step, with the other atoms held, as a root mean square over sites and directions: Sn 217 and O 456. That leaves out the forces between an atom and its own copies, the nearest 3.2 Å away, so an atom that moved alone could be far faster. The root mean square of all the frequencies at Γ, with the three acoustic ones as zero, is 393 cm⁻¹."]}, "run_times": {"this_calculation": ["VASP, optB88-vdW forces in one displaced cell for Γ phonons, 5 runs (6 atoms, 504 k-points): 71 s to 2.3 min each on 16 vCPUs, summing to 7.8 min."]}}